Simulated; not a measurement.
{"material": "amorphous SiO₂/largely crystalline HfO₂ with an oxide layer of 75% Y and 25% Ga", "family": "dipole layers between amorphous silica and largely crystalline hafnia", "design": {"dopant": "Ga", "codopant": "Y", "share": 75}, "added_cations_1e14_per_cm2": {"Ga": 1.81, "Y": 5.44}, "method": "Learned potentials made this structure. NEP89 quenched the two films, and PET-MAD relaxed them, and then, with every mass set to 25 u, melted the middle of the stack at 5000 K, held it at 3200 K for 4.5 ps, cooled it to 1400 K in 9 ps and then to 100 K, and relaxed it. r²SCAN at 500 eV (PAW, Γ point, dipole correction) then relaxed it for up to 12 steps, towards 0.12 eV/Å. Atoms tagged 0 stayed where the potentials put them, and those tagged 2 moved as one body. The undoped stacks' and crystalline oxides' values were calculated beforehand in the DFT code, with the same PAW files. A threshold shift is the vacuum step of a blank, which is the same stack with a layer of HfO₂, less this stack's.", "check_against_measurements": "This method missed its check: for six elements, differences between mean shifts were 0.32 V off, where 0.25 was allowed and predicting no change gives 0.44. That supports a large change's direction, and not its size. The other quantities are unchecked. No measured shift was compared for Ga. Measured with Y alone, in other stacks: −0.14 V for 0.1 nm of its oxide, and −0.22 V for 0.7 nm (Zheng et al., IEEE Transactions on Electron Devices, 2022).", "limits": "There is no silicon channel, gate metal or fixed charge, and the layer was put at the interface by hand. The potentials have no explicit long-range electrostatics. PET-MAD's energies favour large dipoles more than r²SCAN's do, so it probably exaggerates differences between layers. The slab's free faces can set its gap. The melt's height is fixed by an assumed volume for each oxide, which the added thickness mostly repeats.", "note": "This is one small glass. Its step scatters from glass to glass by 0.6 to 1.2 V, depending on the layer, so only the mean of many is a prediction. A state's shares are as the DFT code divides it among the atoms, and another division would give other shares.", "zero_of_the_shifts": "The blank only adds HfO₂ to HfO₂, which should shift nothing, yet its vacuum step lies 0.26 ± 0.05 V from that of the stack with no layer, for an unknown cause. So the zero of these shifts is unsure by about that much, and those from the blank were mostly more negative than the measured ones. This layer's mean shift is negative from the blank and positive from the stack with no layer, so the calculation doesn't show which way it moves a threshold.", "threshold_shift_of_all_cells_V": {"mean": -0.229, "standard_error": 0.067, "cells": 128, "mean_from_the_stack_with_no_layer": 0.036}, "r2SCAN": {"vacuum_step_hafnia_less_silica_eV": -2.041, "slab_gap_eV": 4.178, "highest_filled_state_shares": {"O": 0.95, "Si": 0.01, "Hf": 0.02, "Y": 0.01, "Ga": 0.01}, "lowest_empty_state_shares": {"O": 0.39, "Si": 0.0, "Hf": 0.61, "Y": 0.0, "Ga": 0.0}, "threshold_shift_V": 0.449, "largest_force_left_eV_per_angstrom": 0.111, "dopants": {"Ga": {"effective_coordination_number": 3.92, "oxygen_bond_angstrom": 1.846, "share_of_its_oxygens_on_Si": 0.12, "share_of_its_oxygens_on_Hf": 0.75}, "Y": {"effective_coordination_number": 4.65, "oxygen_bond_angstrom": 2.235, "share_of_its_oxygens_on_Si": 0.5, "share_of_its_oxygens_on_Hf": 0.33}}, "Si_O_Si_bridges": 42, "oxygens_on_one_Si": 12, "O_O_bonds": 0}, "structure_from_the_learned_potentials": {"cell_angstrom": [10.5, 10.5, 29.0], "elements": "O O O Si O Si O Si O O O Si Si O Si O Si O O Si O O O Si Si O O O Si Si O Si O Si O Si O Si O Si O O Si O Si O O O O Si O O O O O O O O O O Si O Si O Si O O O O O Si O O O O O Hf O Hf Hf Hf Hf O O O O Hf O O Hf O O Hf O O Hf O O Hf O O O Hf O O O O Hf O Hf Hf O O O Hf O Hf O Hf O Hf O O Hf O O O O O O O O O O Hf Hf O Hf O Hf O O Hf O O Y O Y O O O O Y O Ga Y O Ga Y O O O Y O", "tags": "00010110010111000001011011011100011010101001101101001010110000110101000111112111221121212222221222112111212122122211121211122221211211212212211211111111111111111111", "positions_angstrom": [[5.747, 2.725, 7.697], [1.735, 3.892, 5.728], [0.318, 4.396, 7.875], [6.291, 3.04, 9.212], [6.294, 5.914, 7.557], [4.441, 4.037, 11.628], [1.286, 3.866, 10.266], [0.259, 4.372, 6.247], [9.318, 0.576, 5.466], [8.13, 5.315, 12.453], [5.131, 6.697, 5.461], [0.094, 8.572, 11.808], [0.538, 4.997, 9.38], [9.985, 1.414, 14.355], [8.843, 1.992, 6.127], [10.344, 5.91, 5.844], [7.461, 5.685, 8.659], [9.013, 8.357, 6.106], [1.593, 8.544, 7.83], [6.094, 9.347, 11.501], [6.5, 4.325, 5.506], [5.48, 8.848, 10.066], [10.196, 10.017, 12.456], [5.953, 2.95, 6.108], [1.547, 7.972, 9.336], [6.32, 8.172, 12.647], [3.918, 0.04, 8.693], [9.736, 5.378, 10.272], [1.188, 7.447, 16.351], [4.207, 8.936, 9.089], [9.634, 3.344, 5.637], [9.035, 6.769, 6.308], [1.346, 0.962, 8.499], [1.474, 3.404, 11.828], [5.553, 3.676, 12.782], [6.416, 5.857, 5.928], [0.394, 8.691, 10.203], [2.049, 9.017, 6.348], [6.959, 1.77, 9.967], [10.226, 0.905, 8.53], [7.418, 6.432, 10.121], [4.352, 7.884, 7.8], [3.193, 3.701, 6.456], [1.411, 6.36, 9.272], [8.664, 6.18, 11.192], [0.735, 9.336, 5.49], [2.974, 8.374, 9.977], [4.084, 5.595, 11.958], [9.304, 1.963, 7.696], [8.124, 0.937, 10.742], [8.743, 6.346, 7.881], [9.842, 10.011, 7.803], [2.119, 6.389, 17.187], [4.4, 3.028, 5.543], [9.303, 7.529, 11.88], [3.531, 5.275, 6.937], [5.1, 3.668, 10.154], [1.001, 4.585, 12.865], [7.236, 1.981, 5.792], [2.794, 10.474, 6.455], [9.833, 9.723, 6.203], [7.792, 6.409, 5.353], [10.036, 1.128, 12.801], [8.566, 1.614, 12.159], [3.943, 6.858, 6.563], [9.556, 0.906, 9.981], [7.516, 4.09, 8.976], [1.348, 7.901, 12.543], [2.828, 7.73, 5.75], [3.059, 2.506, 7.578], [2.815, 0.906, 7.808], [5.231, 0.028, 12.183], [2.366, 7.93, 19.979], [5.522, 9.086, 15.925], [2.492, 3.862, 16.204], [2.335, 5.424, 19.729], [0.532, 5.549, 23.217], [9.008, 9.59, 16.07], [9.294, 3.763, 17.974], [0.553, 1.374, 19.583], [2.283, 8.213, 22.112], [7.531, 5.549, 23.217], [2.156, 8.649, 15.811], [4.053, 10.36, 17.774], [7.532, 6.802, 21.633], [5.912, 2.682, 19.9], [9.281, 8.212, 22.115], [7.609, 2.457, 17.874], [7.53, 4.078, 21.829], [5.778, 2.962, 22.119], [0.53, 9.328, 21.829], [9.28, 4.401, 23.644], [7.533, 0.297, 23.223], [7.529, 1.551, 21.641], [7.397, 7.847, 17.954], [0.531, 0.296, 23.223], [5.786, 9.65, 23.644], [2.281, 4.399, 23.646], [2.129, 4.025, 18.197], [2.23, 2.742, 19.984], [7.534, 9.33, 21.826], [5.773, 7.972, 19.977], [7.364, 6.608, 19.558], [7.72, 5.03, 18.346], [5.776, 1.594, 23.595], [9.143, 3.781, 15.995], [2.28, 6.842, 23.584], [0.781, 6.821, 19.466], [5.781, 6.844, 23.586], [4.03, 5.549, 23.215], [5.902, 3.877, 18.236], [4.028, 4.076, 21.826], [9.279, 9.648, 23.647], [9.283, 1.592, 23.595], [3.746, 9.86, 15.948], [9.299, 7.646, 19.851], [5.728, 9.182, 18.238], [2.279, 1.589, 23.597], [9.012, 9.072, 17.964], [5.779, 4.404, 23.641], [3.828, 1.153, 19.522], [5.728, 5.417, 19.784], [5.622, 3.47, 16.213], [2.279, 2.959, 22.122], [0.531, 6.801, 21.631], [4.032, 6.802, 21.631], [2.284, 9.647, 23.642], [4.445, 7.582, 17.782], [9.284, 6.842, 23.589], [9.458, 0.105, 19.244], [0.535, 2.538, 17.935], [0.531, 1.549, 21.64], [3.9, 1.195, 15.126], [3.897, 2.541, 18.07], [9.279, 2.961, 22.12], [4.012, 6.546, 19.529], [4.028, 1.55, 21.639], [5.784, 8.213, 22.112], [0.18, 5.106, 18.503], [4.033, 0.296, 23.222], [4.036, 9.329, 21.828], [9.216, 2.677, 19.957], [7.474, 1.256, 19.501], [0.531, 4.076, 21.829], [7.346, 10.4, 17.91], [9.367, 5.314, 14.425], [0.239, 7.934, 17.63], [6.047, 5.983, 13.333], [2.106, 0.199, 19.51], [7.057, 0.606, 14.579], [7.635, 6.629, 14.758], [5.655, 0.14, 19.735], [7.353, 8.832, 14.71], [4.166, 5.051, 17.931], [3.931, 2.782, 16.151], [2.347, 6.264, 13.36], [0.73, 1.998, 12.104], [3.89, 6.255, 16.526], [8.52, 1.356, 15.852], [0.524, 6.651, 15.107], [7.56, 9.956, 11.058], [4.181, 6.336, 14.761], [5.513, 1.583, 13.54], [3.108, 3.128, 11.94]]}, "structure_after_r2SCAN": {"cell_angstrom": [10.5, 10.5, 29.0], "elements": "O O O Si O Si O Si O O O Si Si O Si O Si O O Si O O O Si Si O O O Si Si O Si O Si O Si O Si O Si O O Si O Si O O O O Si O O O O O O O O O O Si O Si O Si O O O O O Si O O O O O Hf O Hf Hf Hf Hf O O O O Hf O O Hf O O Hf O O Hf O O Hf O O O Hf O O O O Hf O Hf Hf O O O Hf O Hf O Hf O Hf O O Hf O O O O O O O O O O Hf Hf O Hf O Hf O O Hf O O Y O Y O O O O Y O Ga Y O Ga Y O O O Y O", "tags": "00010110010111000001011011011100011010101001101101001010110000110101000111112111221121212222221222112111212122122211121211122221211211212212211211111111111111111111", "positions_angstrom": [[5.747, 2.725, 7.697], [1.735, 3.892, 5.728], [0.318, 4.396, 7.875], [6.311, 3.021, 9.191], [6.294, 5.914, 7.557], [4.451, 3.974, 11.527], [1.335, 3.827, 10.19], [0.259, 4.372, 6.247], [9.318, 0.576, 5.466], [8.208, 5.149, 12.315], [5.131, 6.697, 5.461], [0.11, 8.479, 11.733], [0.609, 4.994, 9.346], [10.24, 1.299, 14.239], [8.843, 1.992, 6.127], [10.344, 5.91, 5.844], [7.461, 5.685, 8.659], [9.013, 8.357, 6.106], [1.593, 8.544, 7.83], [6.132, 9.26, 11.42], [6.5, 4.325, 5.506], [5.516, 8.822, 9.981], [10.215, 9.924, 12.361], [5.953, 2.95, 6.108], [1.577, 7.939, 9.315], [6.404, 8.036, 12.481], [3.918, 0.04, 8.693], [9.815, 5.418, 10.213], [1.388, 7.345, 16.053], [4.205, 8.94, 9.066], [9.634, 3.344, 5.637], [9.035, 6.769, 6.308], [1.346, 0.962, 8.499], [1.506, 3.319, 11.73], [5.604, 3.624, 12.636], [6.416, 5.857, 5.928], [0.338, 8.575, 10.124], [2.049, 9.017, 6.348], [6.971, 1.764, 9.989], [10.226, 0.905, 8.53], [7.437, 6.422, 10.121], [4.352, 7.884, 7.8], [3.193, 3.701, 6.456], [1.53, 6.322, 9.24], [8.708, 6.127, 11.14], [0.735, 9.336, 5.49], [2.975, 8.402, 9.976], [4.125, 5.536, 11.79], [9.304, 1.963, 7.696], [8.144, 0.907, 10.721], [8.743, 6.346, 7.881], [9.842, 10.011, 7.803], [2.295, 6.28, 16.914], [4.4, 3.028, 5.543], [9.308, 7.457, 11.912], [3.531, 5.275, 6.937], [5.071, 3.61, 10.058], [1.005, 4.488, 12.76], [7.236, 1.981, 5.792], [2.794, 10.474, 6.455], [9.833, 9.723, 6.203], [7.792, 6.409, 5.353], [10.132, 1.037, 12.693], [8.611, 1.554, 12.15], [3.943, 6.858, 6.563], [9.569, 0.886, 9.976], [7.516, 4.09, 8.976], [1.396, 7.811, 12.389], [2.828, 7.73, 5.75], [3.059, 2.506, 7.578], [2.815, 0.906, 7.808], [5.263, -0.109, 12.168], [2.57, 7.738, 19.599], [5.715, 8.927, 15.583], [2.671, 3.759, 15.844], [2.517, 5.221, 19.374], [0.726, 5.346, 22.825], [9.267, 9.379, 15.758], [9.48, 3.591, 17.654], [0.745, 1.174, 19.196], [2.477, 8.01, 21.72], [7.725, 5.347, 22.825], [2.378, 8.49, 15.451], [4.219, 10.173, 17.362], [7.727, 6.599, 21.241], [6.078, 2.495, 19.527], [9.475, 8.01, 21.723], [7.771, 2.287, 17.538], [7.724, 3.875, 21.437], [5.972, 2.759, 21.727], [0.725, 9.125, 21.437], [9.474, 4.199, 23.252], [7.727, 0.094, 22.831], [7.723, 1.348, 21.249], [7.583, 7.668, 17.567], [0.726, 0.093, 22.831], [5.98, 9.447, 23.252], [2.475, 4.197, 23.255], [2.293, 3.835, 17.841], [2.422, 2.538, 19.594], [7.728, 9.128, 21.434], [5.968, 7.797, 19.596], [7.545, 6.443, 19.171], [7.915, 4.856, 18.002], [5.97, 1.391, 23.204], [9.28, 3.604, 15.701], [2.474, 6.639, 23.193], [0.992, 6.637, 19.081], [5.975, 6.642, 23.195], [4.224, 5.346, 22.823], [6.102, 3.712, 17.878], [4.222, 3.873, 21.435], [9.473, 9.445, 23.255], [9.477, 1.389, 23.204], [3.96, 9.738, 15.514], [9.48, 7.46, 19.475], [5.905, 9.001, 17.823], [2.473, 1.387, 23.206], [9.198, 8.877, 17.643], [5.973, 4.201, 23.249], [4.008, 0.959, 19.113], [5.92, 5.233, 19.41], [5.82, 3.34, 15.842], [2.473, 2.756, 21.73], [0.725, 6.598, 21.24], [4.226, 6.599, 21.24], [2.478, 9.444, 23.25], [4.666, 7.381, 17.436], [9.478, 6.64, 23.197], [9.629, -0.06, 18.892], [0.714, 2.351, 17.556], [0.725, 1.346, 21.248], [4.142, 1.097, 14.789], [4.075, 2.349, 17.671], [9.473, 2.758, 21.729], [4.198, 6.352, 19.163], [4.222, 1.347, 21.248], [5.978, 8.01, 21.721], [0.367, 4.937, 18.123], [4.228, 0.094, 22.83], [4.23, 9.126, 21.437], [9.414, 2.502, 19.586], [7.64, 1.061, 19.133], [0.725, 3.873, 21.438], [7.55, 10.222, 17.534], [9.5, 5.164, 14.204], [0.464, 7.837, 17.327], [6.132, 5.863, 13.174], [2.288, 0.0, 19.114], [7.29, 0.427, 14.381], [7.75, 6.484, 14.565], [5.831, -0.042, 19.329], [7.607, 8.664, 14.4], [4.333, 4.853, 17.592], [4.112, 2.68, 15.782], [2.416, 6.164, 13.166], [0.776, 1.896, 11.917], [4.043, 6.085, 16.224], [8.735, 1.137, 15.676], [0.662, 6.521, 14.872], [7.588, 9.923, 11.01], [4.285, 6.202, 14.476], [5.837, 1.527, 13.344], [3.129, 3.077, 11.877]]}, "run_times": ["melt and quench of 2 cells with the learned potential PET-MAD, 64 runs (164 atoms): 2,831 to 5,038 s each on 4 vCPUs (AMD EPYC, Intel Xeon).", "r²SCAN relaxation, 128 runs (164 atoms): 103 to 878 s each on 16 vCPUs (AMD EPYC, Intel Xeon).", "HSE06 single point, 4 runs (164 atoms): 434 to 702 s each on 16 vCPUs (AMD EPYC, Intel Xeon)."]}